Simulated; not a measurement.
{"formula": "SiC", "space_group": "P6_3mc", "property": "a dopant's or impurity's charge states, levels and formation energy", "of": {"defect": "K on Si's site", "site": ["Si", "2a", 0, 0, 0]}, "series": ["Guests on Si's site in SiC (P6_3mc)", "K on Si's site in different crystals"], "results": {"r²SCAN": {"method": {"name": "r²SCAN supercell at one k-point, searched from several starting structures in PBEsol, corrected for its size, and set against HSE06's band edges, with the energies of the states that are stable or nearly so from a larger supercell of 184 atoms", "program": "VASP 6.6.1 for the supercells and the alignment of the band edges, and our DFT code for the host's permittivities, gap in HSE06 and competing phases, with our own scripts for the search, the relaxations and the size correction", "known_error": "As it's run here, against 16 measured levels of s and p elements on a site (12 in Si or Ge), this method was 0.09 eV off on average, or 7% of the gap (34% at worst), where guessing mid-gap is 31% off. That passed our mark. It gave no value for 2 more. The tests of the method as it's run here weren't blind: the calculation, and our rules for which values count, were refined after results on those cases had been seen, though nothing was fitted to them. Formation energies were checked only for 8 interstitial 3d metals in Si, and were 0.43 eV (16%) from measured ones on average, and mostly too low.", "formation_energies": "They are VASP's, all raised by 0.07 eV, which is our DFT code's difference from it on single points at a charge of 0, each with its own elements. That is because VASP's PAW files here are lighter."}, "values": {"host_band_gap_in_HSE06_eV": 3.14, "stable_charges": [1, 0, -1, -2, -3], "transition_levels": [{"charges": "+1/0", "above_valence_band_eV": 1.27, "below_conduction_band_eV": 1.87}, {"charges": "0/-1", "above_valence_band_eV": 1.81, "below_conduction_band_eV": 1.33}, {"charges": "-1/-2", "above_valence_band_eV": 2.27, "below_conduction_band_eV": 0.87}, {"charges": "-2/-3", "above_valence_band_eV": 2.64, "below_conduction_band_eV": 0.5}], "formation_energy_with_fermi_level_at_valence_band_top_eV": {"+1": 7.61, "0": 8.88, "-1": 10.69, "-2": 12.96, "-3": 15.6}, "formation_energy_with_fermi_level_in_mid_gap_eV": 8.88, "growth_for_these_energies": {"favours_the_defect": "most", "chemical_potentials_from_elements_at_0_K_eV": {"K": 0.0, "Si": -0.53}, "in_equilibrium_with": ["elemental K", "solid KC₈ from the Materials Project"]}, "unpaired_electrons": {"+1": null, "0": 3, "-1": 2, "-2": 1, "-3": 0}, "capture_of_a_carrier": {"charge_before": -1, "captures": "hole", "zero_phonon_line_eV": 1.81, "relaxation_energy_eV": 0.21, "mean_phonon_energy_meV": 79, "huang_rhys_factor": 2.7, "classical_barrier_to_nonradiative_capture_eV": 3.02, "emission_peak_if_radiative_eV": 1.6, "emission_width_at_300_K_eV": 0.32}}, "bader_charges": {"method": "Bader's partition of r²SCAN's density in our DFT code, on VASP's structures and spins, in units of e. They are usually much smaller than formal charges.", "by_the_cell's_charge": {"+1": {"guest": 0.71, "atom_that_it_replaces": 2.9, "nearest_neighbours": [{"element": "C", "count": 4, "mean_charge": -2.31, "in_the_perfect_crystal": -2.89}]}, "0": {"guest": 0.69, "atom_that_it_replaces": 2.9, "nearest_neighbours": [{"element": "C", "count": 4, "mean_charge": -2.44, "in_the_perfect_crystal": -2.89}]}, "−1": {"guest": 0.67, "atom_that_it_replaces": 2.9, "nearest_neighbours": [{"element": "C", "count": 4, "mean_charge": -2.57, "in_the_perfect_crystal": -2.89}]}, "−2": {"guest": 0.66, "atom_that_it_replaces": 2.9, "nearest_neighbours": [{"element": "C", "count": 4, "mean_charge": -2.71, "in_the_perfect_crystal": -2.89}]}, "−3": {"guest": 0.64, "atom_that_it_replaces": 2.9, "nearest_neighbours": [{"element": "C", "count": 4, "mean_charge": -2.84, "in_the_perfect_crystal": -2.89}]}}}, "second_code": {"method": "Our DFT code repeated the stable states in r²SCAN as single points on VASP's structures and spins, with its own PAW files and its own energies of the elements. It then searched each for a lower electronic state, with the spin free and the atoms held. The structures, the band edges, any change in a larger supercell and any hydrogen-like estimate are taken from the first calculation, so those aren't checked.", "levels_above_valence_band": {"(+1/0)": {"VASP_eV": 1.27, "dft_eV": 1.23, "difference_as_percent_of_the_gap": -1.3}, "(0/−1)": {"VASP_eV": 1.81, "dft_eV": 1.78, "difference_as_percent_of_the_gap": -0.9}, "(−1/−2)": {"VASP_eV": 2.27, "dft_eV": 2.25, "difference_as_percent_of_the_gap": -0.7}, "(−2/−3)": {"VASP_eV": 2.64, "dft_eV": 2.6, "difference_as_percent_of_the_gap": -1.3}}, "formation_energy_from_the_elements_in_mid_gap": {"VASP_eV": 9.34, "dft_eV": 9.41, "difference_as_percent": 0.7}, "search_by_charge": {"+1": "It found no state more than 0.05 eV lower.", "0": "It found no state more than 0.05 eV lower.", "−1": "It found no state more than 0.05 eV lower.", "−2": "It found no state more than 0.05 eV lower.", "−3": "It found no state more than 0.05 eV lower."}}, "g0w0": {"method": "Our DFT code ran G₀W₀ from r²SCAN, without spin–orbit coupling, on the host's own cell, with a k-mesh of 6×6×2, and on the defect's closed shells, with the supercell's 96 sites and one k-point. A closed shell's quasiparticle gives the level with the atoms held, and our own code corrects that for the cell's size, taking its charge as a point. VASP's energy of the relaxation that follows is added where an electron leaves, and subtracted where one arrives. A level that takes several electrons at once is the mean of its steps. These levels weren't converged in the cell's size or checked against measurements, and a d or f level can depend strongly on the functional from which G₀W₀ starts.", "host's_gap_eV": 3.47, "levels": {"(−2/−3)": {"r²SCAN's_level_as_percent_of_HSE06's_gap": 84, "G₀W₀'s_level_above_its_valence_band_eV": 2.67, "as_percent_of_its_gap": 77, "steps": [{"from_charge": -3, "to_charge": -2, "G₀W₀'s_level_with_the_atoms_held_eV": 2.5, "r²SCAN's_relaxation_energy_eV": 0.39, "change_in_a_larger_supercell_eV": -0.22}]}}}}, "HSE06": {"method": {"name": "HSE06 supercell at one k-point, with the atoms relaxed from where r²SCAN left them after a search in PBEsol, and corrected for its size, with r²SCAN's changes of energy in a larger supercell of 184 atoms", "program": "Our DFT code, after the semilocal runs in VASP 6.6.1, with our own scripts for the search, the relaxations and the size correction", "known_error": "As it's run here, against 18 measured levels of s and p elements on a site (13 in Si or Ge), this method was 0.08 eV off on average, or 9% of the gap (36% at worst), and mostly too high, where guessing mid-gap is 32% off. That passed our mark. The tests of the method as it's run here weren't blind: the calculation, and our rules for which values count, were refined after results on those cases had been seen, though nothing was fitted to them."}, "values": {"host_band_gap_eV": 3.14, "stable_charges": [1, 0, -1, -2, -3], "transition_levels": [{"charges": "+1/0", "above_valence_band_eV": 1.15, "below_conduction_band_eV": 1.99}, {"charges": "0/-1", "above_valence_band_eV": 1.54, "below_conduction_band_eV": 1.6}, {"charges": "-1/-2", "above_valence_band_eV": 2.12, "below_conduction_band_eV": 1.02}, {"charges": "-2/-3", "above_valence_band_eV": 2.44, "below_conduction_band_eV": 0.7}], "capture_of_a_carrier": {"charge_before": 0, "captures": "electron", "zero_phonon_line_eV": 1.6, "relaxation_energy_eV": 0.45, "mean_phonon_energy_meV": 69, "huang_rhys_factor": 6.5, "classical_barrier_to_nonradiative_capture_eV": 0.73, "emission_peak_if_radiative_eV": 1.15, "emission_width_at_300_K_eV": 0.45}}}, "DD-RSH-CAM": {"method": {"name": "DD-RSH-CAM supercell at one k-point, with the atoms relaxed from where r²SCAN left them after a search in PBEsol, and corrected for its size, with r²SCAN's changes of energy in a larger supercell of 184 atoms", "program": "Our DFT code, after the semilocal runs in VASP 6.6.1, with our own scripts for the search, the relaxations and the size correction", "known_error": "As it's run here, against 16 measured levels of s and p elements on a site (13 in Si or Ge), this method was 0.10 eV off on average, or 10% of the gap (42% at worst), and mostly too high, where guessing mid-gap is 31% off. That passed our mark. It gave no value for 2 more. The tests of the method as it's run here weren't blind: the calculation, and our rules for which values count, were refined after results on those cases had been seen, though nothing was fitted to them."}, "values": {"host_band_gap_eV": 3.34, "stable_charges": [1, 0, -1, -2, -3], "transition_levels": [{"charges": "+1/0", "above_valence_band_eV": 1.29, "below_conduction_band_eV": 2.04}, {"charges": "0/-1", "above_valence_band_eV": 1.8, "below_conduction_band_eV": 1.54}, {"charges": "-1/-2", "above_valence_band_eV": 2.24, "below_conduction_band_eV": 1.09}, {"charges": "-2/-3", "above_valence_band_eV": 2.62, "below_conduction_band_eV": 0.72}]}}}, "formation_energy_from_the_elements_in_mid_gap": {"about": "The guest comes from its element at 0 K, and any atom that it replaces returns to its own, so no compound limits their chemical potentials. The Fermi level is in the middle of HSE06's gap, and each method has its own lowest charge there. The elements have r²SCAN's structures and magnetic orders in each method, but for weak moments and moves worth under 0.05 eV, and any change that r²SCAN found in a larger supercell is added in each. Unless it's noted otherwise, the r²SCAN and rev-vdW-DF2 values are VASP's, shifted by our DFT code's difference from it on single points in r²SCAN. The HSE06 value comes from the same code and supercells as its levels, with no dispersion forces. The rev-vdW-DF2 value comes from single points in VASP on r²SCAN's structures and spins, at each charge within 0.5 eV of the lowest in r²SCAN. HSE06's and rev-vdW-DF2's formation energies haven't been checked against measurements. The charge in mid-gap is 0 in r²SCAN, −1 in HSE06, 0 in rev-vdW-DF2.", "r²SCAN": {"program": "VASP, shifted towards our DFT code", "charge": 0, "energy_eV": 9.41}, "HSE06": {"program": "our DFT code", "charge": -1, "energy_eV": 10.04, "by_charge_with_fermi_level_at_valence_band_top_eV": {"+1": 8.91, "0": 10.07, "−1": 11.61, "−2": 13.73, "−3": 16.17}}, "rev-vdW-DF2": {"program": "VASP, shifted towards our DFT code", "charge": 0, "energy_eV": 9.39}, "agreement": {"on_the_sign": "they agree", "spread_eV": 0.65, "spread_as_percent_of_the_mean_size": 7}}, "explaining_quantities": {"about": "These are for the first supercell, and the charges that came out stable, except those whose energy is only an estimate. Each functional relaxes from the last one's structure, and stops once it's predicted to gain under 8 meV more (16 in r²SCAN, after its first step), so distances may be a few hundredths of an Å off its own minimum, or still the last one's. One k-point can split bonds that should be equal, by as much as 6% for a soft centre in a narrow gap, and so a splitting of that size doesn't show a real distortion. A guest's move off its site may be false too. Orbitals are Kohn–Sham ones at the supercell's one k-point, which misses the band edges, and count from that functional's own valence-band top with no correction for the cell's charge, so they aren't transition levels. The nearest atoms needn't all be bonded.", "host_band_edges_on_r²SCAN's_structure_with_the_mean_potentials_aligned": {"r²SCAN": {"valence_band_top_eV": 0.0, "conduction_band_bottom_eV": 2.61}, "HSE06": {"valence_band_top_eV": -0.48, "conduction_band_bottom_eV": 2.66}}, "host_static_permittivity_in_r²SCAN_principal_values": [9.8, 9.8, 10.4], "r²SCAN": {"moments_and_shares": "within VASP's atomic spheres", "nearest_atoms_of_the_replaced_atom_Å": {"C": [1.88, 1.88, 1.88, 1.89]}, "by_charge": {"+1": {"is_settled": false, "nearest_atoms_Å": {"C": [2.34, 2.34, 2.34, 2.35]}, "guest_off_its_site_Å": 0.02, "largest_move_of_a_host_atom_Å": 0.47, "the_cell's_moment_μB": 2, "moment_on_the_guest_μB": 0.18, "highest_filled_orbital": {"eV": -0.16, "percent_on_the_guest": 3}, "lowest_empty_orbital": {"eV": 1.11, "percent_on_the_guest": 26}}, "0": {"no_atom_moved_in_this_functional": true, "nearest_atoms_Å": {"C": [2.33, 2.33, 2.33, 2.36]}, "guest_off_its_site_Å": 0.03, "largest_move_of_a_host_atom_Å": 0.46, "the_cell's_moment_μB": 3, "moment_on_the_guest_μB": 0.22, "highest_filled_orbital": {"eV": 0.84, "percent_on_the_guest": 27}, "lowest_empty_orbital": {"eV": 1.49, "percent_on_the_guest": 16}}, "-1": {"nearest_atoms_Å": {"C": [2.31, 2.32, 2.32, 2.39]}, "guest_off_its_site_Å": 0.16, "largest_move_of_a_host_atom_Å": 0.49, "the_cell's_moment_μB": 2, "moment_on_the_guest_μB": 0.15, "highest_filled_orbital": {"eV": 1.17, "percent_on_the_guest": 18}, "lowest_empty_orbital": {"eV": 1.59, "percent_on_the_guest": 16}}, "-2": {"nearest_atoms_Å": {"C": [2.27, 2.35, 2.37, 2.38]}, "guest_off_its_site_Å": 0.17, "largest_move_of_a_host_atom_Å": 0.55, "the_cell's_moment_μB": 1, "moment_on_the_guest_μB": 0.09, "highest_filled_orbital": {"eV": 1.2, "percent_on_the_guest": 14}, "lowest_empty_orbital": {"eV": 1.9, "percent_on_the_guest": 18}}, "-3": {"nearest_atoms_Å": {"C": [2.35, 2.35, 2.36, 2.36]}, "guest_off_its_site_Å": 0.02, "largest_move_of_a_host_atom_Å": 0.48, "the_cell's_moment_μB": 0, "highest_filled_orbital": {"eV": 1.39, "percent_on_the_guest": 14}, "lowest_empty_orbital": {"eV": 3.12, "percent_on_the_guest": 1}}}}, "HSE06": {"moments_and_shares": "Hirshfeld's and Voronoi's, in our DFT code", "nearest_atoms_of_the_replaced_atom_Å": {"C": [1.88, 1.88, 1.88, 1.89]}, "by_charge": {"+1": {"nearest_atoms_Å": {"C": [2.34, 2.35, 2.35, 2.35]}, "guest_off_its_site_Å": 0.01, "largest_move_of_a_host_atom_Å": 0.47, "the_cell's_moment_μB": 2, "moment_on_the_guest_μB": 0.15, "highest_filled_orbital": {"eV": -0.17, "percent_on_the_guest": 1}, "lowest_empty_orbital": {"eV": 1.66, "percent_on_the_guest": 7}}, "0": {"nearest_atoms_Å": {"C": [2.33, 2.33, 2.33, 2.36]}, "guest_off_its_site_Å": 0.03, "largest_move_of_a_host_atom_Å": 0.46, "the_cell's_moment_μB": 3, "moment_on_the_guest_μB": 0.23, "highest_filled_orbital": {"eV": 1.06, "percent_on_the_guest": 6}, "lowest_empty_orbital": {"eV": 2.0, "percent_on_the_guest": 7}}, "-1": {"nearest_atoms_Å": {"C": [2.3, 2.3, 2.37, 2.39]}, "guest_off_its_site_Å": 0.19, "largest_move_of_a_host_atom_Å": 0.52, "the_cell's_moment_μB": 2, "moment_on_the_guest_μB": 0.16, "highest_filled_orbital": {"eV": 1.06, "percent_on_the_guest": 6}, "lowest_empty_orbital": {"eV": 2.17, "percent_on_the_guest": 7}}, "-2": {"nearest_atoms_Å": {"C": [2.27, 2.36, 2.37, 2.38]}, "guest_off_its_site_Å": 0.18, "largest_move_of_a_host_atom_Å": 0.56, "the_cell's_moment_μB": 1, "moment_on_the_guest_μB": 0.08, "highest_filled_orbital": {"eV": 1.19, "percent_on_the_guest": 6}, "lowest_empty_orbital": {"eV": 2.52, "percent_on_the_guest": 7}}, "-3": {"nearest_atoms_Å": {"C": [2.36, 2.36, 2.36, 2.37]}, "guest_off_its_site_Å": 0.02, "largest_move_of_a_host_atom_Å": 0.49, "the_cell's_moment_μB": 0, "highest_filled_orbital": {"eV": 1.35, "percent_on_the_guest": 6}, "lowest_empty_orbital": {"eV": 3.65, "percent_on_the_guest": 0}}}}, "DD-RSH-CAM": {"moments_and_shares": "Hirshfeld's and Voronoi's, in our DFT code", "nearest_atoms_of_the_replaced_atom_Å": {"C": [1.88, 1.88, 1.88, 1.89]}, "by_charge": {"+1": {"nearest_atoms_Å": {"C": [2.34, 2.35, 2.35, 2.35]}, "guest_off_its_site_Å": 0.01, "largest_move_of_a_host_atom_Å": 0.47, "the_cell's_moment_μB": 2, "moment_on_the_guest_μB": 0.15, "highest_filled_orbital": {"eV": -0.18, "percent_on_the_guest": 1}, "lowest_empty_orbital": {"eV": 1.95, "percent_on_the_guest": 7}}, "0": {"nearest_atoms_Å": {"C": [2.33, 2.33, 2.33, 2.36]}, "guest_off_its_site_Å": 0.03, "largest_move_of_a_host_atom_Å": 0.46, "the_cell's_moment_μB": 3, "moment_on_the_guest_μB": 0.23, "highest_filled_orbital": {"eV": 1.06, "percent_on_the_guest": 6}, "lowest_empty_orbital": {"eV": 2.34, "percent_on_the_guest": 7}}, "-1": {"nearest_atoms_Å": {"C": [2.31, 2.32, 2.32, 2.41]}, "guest_off_its_site_Å": 0.18, "largest_move_of_a_host_atom_Å": 0.5, "the_cell's_moment_μB": 2, "moment_on_the_guest_μB": 0.16, "highest_filled_orbital": {"eV": 1.31, "percent_on_the_guest": 6}, "lowest_empty_orbital": {"eV": 2.43, "percent_on_the_guest": 7}}, "-2": {"nearest_atoms_Å": {"C": [2.27, 2.36, 2.37, 2.38]}, "guest_off_its_site_Å": 0.18, "largest_move_of_a_host_atom_Å": 0.56, "the_cell's_moment_μB": 1, "moment_on_the_guest_μB": 0.08, "highest_filled_orbital": {"eV": 1.21, "percent_on_the_guest": 6}, "lowest_empty_orbital": {"eV": 2.84, "percent_on_the_guest": 7}}, "-3": {"nearest_atoms_Å": {"C": [2.36, 2.36, 2.36, 2.37]}, "guest_off_its_site_Å": 0.02, "largest_move_of_a_host_atom_Å": 0.49, "the_cell's_moment_μB": 0, "highest_filled_orbital": {"eV": 1.37, "percent_on_the_guest": 6}, "lowest_empty_orbital": {"eV": 3.86, "percent_on_the_guest": 0}}}}}, "structure": {"host": {"relaxed_in": "r²SCAN", "relaxed_by": "our DFT code", "cell": {"a": 3.078, "c": 10.077}, "sites": [["Si", "2a", 0, 0, 0], ["Si", "2b", "1/3", "2/3", 0.2501], ["C", "2a", 0, 0, 0.1874], ["C", "2b", "1/3", "2/3", 0.4381]], "starting_structure": "a calculated one from the Alexandria database"}, "defect_in_r²SCAN": {"supercell_vectors_Å": [[0.0, 0.0, 10.077], [9.233, 5.331, 0.0], [0.0, 10.662, 0.0]], "the_16_nearest_atoms_from_the_guest_by_charge_Å": {"+1, not settled": [["C", -0.01, -0.01, 2.34], ["C", 1.91, 1.1, -0.78], ["C", -1.92, 1.1, -0.78], ["C", -0.01, -2.21, -0.78], ["C", -0.01, -0.01, -3.08], ["Si", 1.57, 2.73, -0.01], ["Si", 3.15, -0.01, -0.01], ["Si", -1.58, 2.73, -0.01], ["Si", 1.57, -2.74, -0.01], ["Si", -0.01, 1.82, 2.58], ["Si", 1.57, -0.92, 2.58], ["Si", -3.17, -0.01, -0.01], ["Si", -1.59, -2.74, -0.01], ["Si", -1.59, -0.92, 2.58], ["Si", 1.59, 0.92, -2.59], ["Si", -1.6, 0.92, -2.59]], "0": [["C", 1.91, 1.1, -0.74], ["C", -1.91, 1.11, -0.74], ["C", 0.0, -2.21, -0.73], ["C", 0.0, 0.0, 2.36], ["C", 0.0, 0.0, -3.06], ["Si", -1.59, 0.92, -2.53], ["Si", 1.59, 0.91, -2.53], ["Si", 0.0, -1.84, -2.53], ["Si", 1.57, 2.72, 0.03], ["Si", -1.57, 2.72, 0.03], ["Si", 3.14, 0.0, 0.03], ["Si", 1.57, -2.72, 0.03], ["Si", -3.15, 0.0, 0.03], ["Si", -1.57, -2.73, 0.03], ["Si", 0.0, 1.81, 2.61], ["Si", 1.57, -0.91, 2.61]], "-1": [["C", 1.93, 1.12, -0.61], ["C", -0.01, -2.23, -0.61], ["C", -1.94, 1.11, -0.61], ["C", -0.01, 0.0, 2.39], ["C", -0.01, 0.0, -2.92], ["Si", 1.59, 0.92, -2.41], ["Si", -0.01, -1.86, -2.39], ["Si", -1.62, 0.92, -2.39], ["Si", 3.14, 0.0, 0.17], ["Si", 1.57, 2.72, 0.17], ["Si", 1.55, -2.73, 0.17], ["Si", -1.59, 2.71, 0.16], ["Si", -1.57, -2.73, 0.17], ["Si", -3.15, 0.01, 0.16], ["Si", 1.51, -0.88, 2.73], ["Si", -0.01, 1.75, 2.73]], "-2": [["C", -1.84, 1.11, -0.74], ["C", 0.16, -2.24, -0.7], ["C", 2.02, 1.03, -0.69], ["C", 0.15, -0.05, 2.37], ["Si", -3.02, -0.04, 0.07], ["Si", -1.45, 0.88, -2.52], ["C", 0.14, -0.04, -3.03], ["Si", -1.43, 2.69, 0.07], ["Si", -1.37, -2.77, 0.05], ["Si", 0.15, -1.89, -2.44], ["Si", 1.74, 0.87, -2.43], ["Si", -1.37, -0.93, 2.65], ["Si", 1.74, 2.62, 0.05], ["Si", 0.16, 1.71, 2.65], ["Si", 1.68, -2.76, 0.05], ["Si", 3.25, -0.01, 0.05]], "-3": [["C", 1.93, 1.11, -0.78], ["C", 0.0, -2.22, -0.77], ["C", -1.93, 1.11, -0.78], ["C", 0.0, -0.01, 2.36], ["Si", 1.59, 0.91, -2.51], ["Si", -1.59, 0.91, -2.51], ["Si", 1.59, 2.67, -0.01], ["Si", 0.0, -1.84, -2.5], ["C", 0.0, -0.01, -3.11], ["Si", 3.11, 0.03, -0.01], ["Si", -1.6, 2.67, -0.02], ["Si", -3.12, 0.03, -0.01], ["Si", -1.52, -2.73, -0.01], ["Si", 1.52, -2.73, -0.01], ["Si", 0.0, 1.76, 2.6], ["Si", 1.53, -0.89, 2.6]]}}}, "notes": {"on all the methods": ["Charges from +3 to −3 were calculated, in a supercell of 96 atoms whose images lie 10.1 Å apart. There, at one mean-value k-point, away from Γ, VASP relaxed 102 defect structures with PBEsol, and then, with r²SCAN, the best at each charge that the defect held. A relaxation stops, often at its first step in the second functional, once it is predicted to gain under 4 meV more in the first or 8 meV in the second (16 after its first step), and that gain is counted. One that runs out of steps may have up to 50 meV left. The size correction (after Kumagai and Oba) uses a static permittivity of 9.8 to 10.4 by axis. Of the structures in PBEsol, 36 began from random distortions on the reported site, at charges of +1, 0, −1, −2 and −3. Where PBEsol left other forms near the best there, the lowest few were relaxed in r²SCAN too. That stage found no clearly lower state that is counted. Since the first supercell's size can decide between close structures, one more of them, at a charge of −1, was relaxed in r²SCAN in a larger one too. No clearly lower state came of that. Each of two sites of Si had its own search through the charges. The numbers here are for the site Si1, on which the defect costs least in r²SCAN, to within 0.05 eV, at a charge of 0.", "The levels on the other site are only for information, and are from r²SCAN's energies in the first supercell, counted from HSE06's valence-band top. On Si2 it costs 0.27 eV more in mid-gap, and has (+1/0) at 1.38 eV; (0/−1) at 2.07 eV; (−1/−2) at 2.55 eV; (−2/−3) at 3.05 eV.", "Only the nearest neighbours are listed, so longer bonds may be left out.", "An element's sites are numbered in the order in which the structure lists them.", "Every value leaves out spin–orbit coupling, which in r²SCAN hardly changes the host's gap.", "The host was relaxed with its symmetry kept. On a coarser k-mesh that both codes took, VASP's gap with the supercell's PAW files differs from our DFT code's in HSE06 by +0.004 eV (+0.1%), and in DD-RSH-CAM by +0.027 eV (+0.8%).", "DD-RSH-CAM's share of exact exchange comes from the electronic permittivity in r²SCAN, and wasn't made self-consistent. Fitted to the screening in the random-phase approximation on r²SCAN's bands, its inverse range is 1.45 Å⁻¹.", "The search can still miss a lower structure. In 91 settled defects of a random sample, twelve further random starting structures at each charge that they held lowered the least energy at some Fermi level by over 0.1 eV in 11, in r²SCAN's first supercell. The median of those falls was 0.4 eV (17% of the gap), and the largest 1.9 eV. Counting unstable charges too, 27 of 424 states fell by over 0.1 eV. This record's values include no such further random structures.", "To scale any error here, 0.1 eV is 3.2% of this crystal's gap in HSE06. The tests and other runs of ours that the methods' notes cite mostly used earlier builds of the programs."], "on r²SCAN": ["Aligned by the mean electrostatic potential, HSE06's valence-band top lies 0.48 eV below r²SCAN's, and its conduction-band bottom 0.05 eV above r²SCAN's, whose gap is 2.61 eV with the supercell's settings. Unless it is said below, a deep level stays put while those edges move, so its depth changes by that edge's shift.", "With r²SCAN, VASP also relaxed the states that are stable or nearly so in a larger supercell, of 184 atoms whose images lie 13.0 Å apart, and corrected them likewise. That changed their energies by −0.09 eV at +1, −0.07 eV at 0, −0.16 eV at −1, −0.19 eV at −2 and −0.41 eV at −3. The results include those changes, while the structures and the relaxation that follows a capture are the first cell's. Any other charge takes the change of the nearest one that was repeated. Counting from the valence-band top, the first cell alone gave (+1/0) at 1.25 eV; (0/−1) at 1.89 eV; (−1/−2) at 2.31 eV; (−2/−3) at 2.86 eV. A still larger cell might move (−2/−3) by up to as much again, either way.", "At a charge of −3, it has 4 C at 2.36 Å, where Si had 4 C at 1.88 Å. At a charge of −2, with one unpaired electron and 55% of the atoms' spin on one C, it has 4 C at 2.27 to 2.38 Å, where Si had 4 C at 1.88 Å. At a charge of −1, with two unpaired electrons and 72% of the atoms' spin on three C and one K, it has 4 C at 2.31 to 2.39 Å, where Si had 4 C at 1.88 Å. At a charge of 0, with three unpaired electrons and 72% of the atoms' spin on four C and one K, it has 4 C at 2.33 to 2.36 Å, where Si had 4 C at 1.88 Å. At a charge of +1, with two unpaired electrons and 72% of the atoms' spin on four C and one K, it has 4 C at 2.34 Å, where Si had 4 C at 1.88 Å.", "At a charge of −1 the defect can capture a hole from the valence-band top, which frees 1.81 eV. The atoms then move, by 1.1 amu^½ Å in mass-weighted distance, and give 0.21 eV to phonons, so the emission peaks at 1.60 eV. Of that relaxation, 0.10 eV is the correction for the cell's size, mostly for the ions' polarisation beyond it. The motion and its forces are only those within the cell. By the forces that set off that motion, the phonons' mean energy is 79 meV, and so the Huang–Rhys factor is 2.7. That makes the band 0.30 eV wide at half its height in the cold, and 0.32 eV at 300 K. The two states' parabolas cross 3.0 eV up, which is the classical barrier to capture without light. Any error in HSE06's gap passes into these energies. Stiff modes rule the phonons' mean energy, so the Huang–Rhys factor is a lower bound. In our tests of an earlier version of this method in GaN, emission peaks were 0.15 to 0.9 eV too low, or 4 to 26% of its gap.", "The spin isn't settled, since in the first supercell, with four unpaired electrons the charge of +1 lies only about 0.04 eV higher than with two.", "These numbers aren't settled, and are only for information. With the Fermi level at the valence-band top, the formation energy came out at 10.66 eV at a charge of +3 and 8.75 eV at +2.", "The supercell's shape and volume were held, and the strain around this K reaches its images, so the formation energies may be too high or too low.", "The size correction reaches 1.7 eV in the first supercell, so the energy at a charge of −3 is less sure. HSE06 often makes so wide a gap too narrow, by a few tenths of an eV or, in the widest, by over 2 eV, so levels may lie further from one edge or both than is given, and one just inside the true gap may be missed. The edges' error also passes into the formation energies of charged states, and of those with a shallow or localised carrier.", "The chemical potentials rest on energies at 0 K in r²SCAN, by our DFT code, of the elements, the host and any competing phases, each relaxed within its symmetry and searched for lower magnetic states in small cells. Those phases were picked from lists of known and predicted crystals by earlier calculations and learned potentials' estimates, so one may have been missed. Unmeasured cells that seem to be only the host with a little of the guest weren't counted."], "on HSE06": ["Our DFT code then relaxed the perfect cell and eight of the defect's structures in HSE06, on the same lattice. The perfect cell's atoms hardly moved. The valence-band top and the gap of 3.14 eV are HSE06's by our DFT code for the crystal's own cell, whose atoms were relaxed likewise, but on a k-mesh and with its symmetry kept. That hardly changed the gap.", "At each structure's end our DFT code searched for a lower electronic state, with the net spin free. The atoms were held in that search, so it can miss a state that is lower only once they have moved. At a charge of +3 it found a state 0.36 eV lower, with a net moment of 0.0 μB, which isn't counted, since a carrier is in a band or a wide orbital there, which gains too much by exchange with itself in so small a cell. At a charge of +2 the state that counts is that search's, with one unpaired electron, and lies 0.04 eV below the state with three unpaired electrons from which the search began, which is part of its gain on relaxing.", "With r²SCAN, VASP also relaxed the states that are stable or nearly so in a larger supercell, of 184 atoms whose images lie 13.0 Å apart, and corrected them likewise. That changed their energies by −0.09 eV at +1, −0.07 eV at 0, −0.16 eV at −1, −0.19 eV at −2 and −0.41 eV at −3. HSE06 wasn't run in that cell, and its energies at those charges are given the same changes. A still larger cell might move a level by up to as much again, either way. Any other charge takes the change of the nearest one that was repeated.", "As the Fermi level rises through the gap, the defect's charge goes from +1 to 0, then −1, then −2, then −3. (+1/0) lies 1.15 eV above the valence-band top and 1.99 eV below the conduction-band bottom. (0/−1) lies 1.54 eV above the valence-band top and 1.60 eV below the conduction-band bottom. (−1/−2) lies 2.12 eV above the valence-band top and 1.02 eV below the conduction-band bottom. (−2/−3) lies 2.44 eV above the valence-band top and 0.70 eV below the conduction-band bottom.", "Counting from the valence-band top, the study from r²SCAN's energies, in the same gap, has (+1/0) at 1.27 eV; (0/−1) at 1.81 eV; (−1/−2) at 2.27 eV; (−2/−3) at 2.64 eV.", "At a charge of −3, it has 4 C at 2.36 Å, where Si had 4 C at 1.88 Å. At a charge of −2, with one unpaired electron and 53% of the atoms' spin on one C, it has 4 C at 2.27 to 2.38 Å, where Si had 4 C at 1.88 Å. At a charge of −1, with two unpaired electrons and 53% of the atoms' spin on two C, it has 4 C at 2.30 to 2.39 Å, where Si had 4 C at 1.88 Å. At a charge of 0, with three unpaired electrons and 65% of the atoms' spin on four C and one K, it has 4 C at 2.33 to 2.36 Å, where Si had 4 C at 1.88 Å. At a charge of +1, with two unpaired electrons and 59% of the atoms' spin on four C, it has 4 C at 2.35 Å, where Si had 4 C at 1.88 Å.", "The defect's own relaxation in HSE06 gained 0.03 eV at +3, 0.05 eV at +2, 0.01 eV at +1, 0.01 eV at 0, 0.08 eV at −1, 0.01 eV at −2 and 0.00 eV at −3.", "At a charge of 0 the defect can capture an electron from the conduction-band bottom, which frees 1.60 eV. The atoms then move, by 1.4 amu^½ Å in mass-weighted distance, and give 0.45 eV to phonons, so the emission peaks at 1.15 eV. Of that relaxation, 0.09 eV is the correction for the cell's size, mostly for the ions' polarisation beyond it. The motion and its forces are only those within the cell. By the forces that set off that motion, the phonons' mean energy is 69 meV, and so the Huang–Rhys factor is 6.5. That makes the band 0.42 eV wide at half its height in the cold, and 0.45 eV at 300 K. The two states' parabolas cross 0.73 eV up, which is the classical barrier to capture without light. Any error in HSE06's gap passes into these energies. Stiff modes rule the phonons' mean energy, so the Huang–Rhys factor is a lower bound. This hybrid's light, as it's calculated here, wasn't checked against measurement.", "HSE06 often makes so wide a gap too narrow, by a few tenths of an eV or, in the widest, by over 2 eV, so levels may lie further from one edge or both than is given, and one just inside the true gap may be missed.", "The search can miss holes that are trapped on separate anions, and the hybrid was given a further start for them only where its notes say so, on one choice of atoms. So a state with several holes may lie lower than any here, by some tenths of an eV or more, which would move or add levels on the valence band's side."], "on DD-RSH-CAM": ["Our DFT code then relaxed the perfect cell and eight of the defect's structures in DD-RSH-CAM, on the same lattice. The perfect cell's atoms hardly moved. The valence-band top and the gap of 3.34 eV are DD-RSH-CAM's by our DFT code for the crystal's own cell, whose atoms were relaxed likewise, but on a k-mesh and with its symmetry kept. That hardly changed the gap. DD-RSH-CAM's share of exact exchange falls from 100% at short range to 15% at long range, which is the inverse of the crystal's electronic permittivity, and is half way between at 0.3 Å.", "At each structure's end our DFT code searched for a lower electronic state, with the net spin free. The atoms were held in that search, so it can miss a state that is lower only once they have moved. At a charge of +3 it found a state 0.34 eV lower, with a net moment of 0.0 μB, which isn't counted, since a carrier is in a band or a wide orbital there, which gains too much by exchange with itself in so small a cell. At a charge of +2 it found a state 0.04 eV lower, with a net moment of 1.0 μB, which isn't counted, since a carrier is in a band or a wide orbital there, which gains too much by exchange with itself in so small a cell.", "With r²SCAN, VASP also relaxed the states that are stable or nearly so in a larger supercell, of 184 atoms whose images lie 13.0 Å apart, and corrected them likewise. That changed their energies by −0.09 eV at +1, −0.07 eV at 0, −0.16 eV at −1, −0.19 eV at −2 and −0.41 eV at −3. DD-RSH-CAM wasn't run in that cell, and its energies at those charges are given the same changes. A still larger cell might move a level by up to as much again, either way. Any other charge takes the change of the nearest one that was repeated.", "As the Fermi level rises through the gap, the defect's charge goes from +1 to 0, then −1, then −2, then −3. (+1/0) lies 1.29 eV above the valence-band top and 2.04 eV below the conduction-band bottom. (0/−1) lies 1.80 eV above the valence-band top and 1.54 eV below the conduction-band bottom. (−1/−2) lies 2.24 eV above the valence-band top and 1.09 eV below the conduction-band bottom. (−2/−3) lies 2.62 eV above the valence-band top and 0.72 eV below the conduction-band bottom.", "Counting from the valence-band top, the study from r²SCAN's energies, in HSE06's gap of 3.1 eV, has (+1/0) at 1.27 eV; (0/−1) at 1.81 eV; (−1/−2) at 2.27 eV; (−2/−3) at 2.64 eV. That puts (+1/0) 1.87 eV, (0/−1) 1.33 eV, (−1/−2) 0.87 eV and (−2/−3) 0.50 eV below HSE06's conduction-band bottom.", "At a charge of −3, it has 4 C at 2.36 Å, where Si had 4 C at 1.88 Å. At a charge of −2, with one unpaired electron and 52% of the atoms' spin on one C, it has 4 C at 2.27 to 2.38 Å, where Si had 4 C at 1.88 Å. At a charge of −1, with two unpaired electrons and 58% of the atoms' spin on three C, it has 4 C at 2.31 to 2.41 Å, where Si had 4 C at 1.88 Å. At a charge of 0, with three unpaired electrons and 65% of the atoms' spin on four C and one K, it has 4 C at 2.33 to 2.36 Å, where Si had 4 C at 1.88 Å. At a charge of +1, with two unpaired electrons and 59% of the atoms' spin on four C, it has 4 C at 2.35 Å, where Si had 4 C at 1.88 Å.", "The defect's own relaxation in DD-RSH-CAM gained 0.03 eV at +3, 0.01 eV at +2, 0.01 eV at +1, 0.01 eV at 0, 0.01 eV at −1, 0.01 eV at −2 and 0.00 eV at −3.", "At a charge of −1 the defect can capture a hole from the valence-band top, which frees 1.80 eV. Of that relaxation, 0.10 eV is the correction for the cell's size, mostly for the ions' polarisation beyond it. The motion and its forces are only those within the cell. By the forces that set off that motion, the phonons' mean energy is 84 meV, and so the Huang–Rhys factor is 2.6. That makes the band 0.32 eV wide at half its height in the cold, and 0.33 eV at 300 K. The two states' parabolas cross 2.9 eV up, which is the classical barrier to capture without light. Any error in DD-RSH-CAM's gap passes into these energies. Stiff modes rule the phonons' mean energy, so the Huang–Rhys factor is a lower bound. This hybrid's light, as it's calculated here, wasn't checked against measurement.", "The search can miss holes that are trapped on separate anions, and the hybrid was given a further start for them only where its notes say so, on one choice of atoms. So a state with several holes may lie lower than any here, by some tenths of an eV or more, which would move or add levels on the valence band's side."]}, "run_times": ["HSE06 single point, with a search for lower states, in our DFT code (96 atoms): 147 s on 8 vCPUs (AMD EPYC).", "HSE06 relaxation, with a search for lower states, in our DFT code, 2 runs (96 atoms): 65 to 825 s each on 8 vCPUs (AMD EPYC, Intel Xeon).", "HSE06 band edges of the host in our DFT code, 2 runs (8 atoms): 6 to 9 s each on 16 vCPUs (AMD EPYC).", "HSE06 relaxation of the host's own cell in our DFT code (8 atoms): 11 s on 8 vCPUs (AMD EPYC).", "HSE06 relaxation, with a search for lower states, in our DFT code, 8 runs (96 atoms): 13 to 28 s each on one H200.", "DD-RSH-CAM single point, with a search for lower states, in our DFT code (96 atoms): 237 s on 8 vCPUs (AMD EPYC).", "DD-RSH-CAM relaxation, with a search for lower states, in our DFT code (96 atoms): 75 s on 8 vCPUs (AMD EPYC).", "DD-RSH-CAM band edges of the host in our DFT code, 2 runs (8 atoms): 7 to 9 s each on 16 vCPUs (AMD EPYC).", "DD-RSH-CAM relaxation of the host's own cell in our DFT code (8 atoms): 19 s on 8 vCPUs (AMD EPYC).", "DD-RSH-CAM relaxation, with a search for lower states, in our DFT code, 8 runs (96 atoms): 18 to 47 s each on one H200.", "HSE06 single point, with a search for lower states, in our DFT code (96 atoms): 13 s on one H200.", "DD-RSH-CAM single point, with a search for lower states, in our DFT code (96 atoms): 16 s on one H200.", "HSE06 single point of a reference in our DFT code, 2 runs (1 to 2 atoms): 7 to 37 s each on 8 vCPUs (AMD EPYC, Intel Xeon).", "r²SCAN single point, with a search for lower states, in our DFT code, 6 runs (96 atoms): 39 to 93 s each on 8 vCPUs (AMD EPYC, Intel Xeon).", "r²SCAN single point of a reference in our DFT code, 2 runs (1 to 2 atoms): 2 to 6 s each on 8 vCPUs (AMD EPYC, Intel Xeon).", "G₀W₀ of the host in our DFT code (8 atoms): 7 s on 16 vCPUs (AMD EPYC).", "G₀W₀ of a doped supercell in our DFT code (96 atoms): 119 s on 16 vCPUs (AMD EPYC)."]}